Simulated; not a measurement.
{"what": "the C 1s and Si 2p XPS lines at a defect", "defect": "interstitial H", "place": "1.0 Å into the 4H-SiC from interface 1, the Si face, (0001), of 4H-SiC under nitrided SiO₂", "stack": "nitrided SiO₂ on the polar faces of 4H-SiC", "series": ["XPS lines: interstitial H in a stack of nitrided SiO₂ on the polar faces of 4H-SiC, by its depth at interface 1, the Si face, (0001), of 4H-SiC under nitrided SiO₂"], "model": "The clean cell has 283 atoms and is 11.1 × 11.1 Å in the plane. It repeats 15 Å of 4H-SiC and 12 Å of amorphous SiO₂, with no vacuum. In the plane the 4H-SiC has r²SCAN's lattice constant (a = 3.078 Å). The film is one small, fully bonded network of about 2.3 g/cm³, which stands in for the glass. It has five N atoms near interface 1, but its band edges and permittivity are taken as the pure oxide's. Interface 1 has six Si–O and five Si–N bonds to the film, with one C adatom on three Si. Interface 2 has three C–Si and three C–O bonds to the film, with eight threefold N atoms in place of C. The cell is one of 48 networks that were annealed by switching bonds under a model of springs, with three H atoms on chosen sorts of site. The learned potential PET-MAD relaxed the lowest, and r²SCAN chose among eight for a low energy, a clean gap, a small field in the channel and a usual density. The cell was aged until 47 anneals and pushes with PET-MAD proposed nothing that r²SCAN put 0.01 eV lower. r²SCAN then relaxed its atoms and its period. A real interface has many local structures, and this is only one.", "method": "XPS binding energies by ΔSCF in VASP 6.6.1, with plane waves to 420 eV and PAW potentials, in the screened hybrid HSE06, the meta-GGA r²SCAN and the GGA PBEsol, each self-consistent. A binding energy is the total energy with one core electron taken from one atom, less the ground state's, with the atoms held. The valence electrons relax about the hole. The hole is spherical and has no spin, and the other core electrons are frozen, so there are no multiplets, spin–orbit splittings, satellites or widths. The structures were relaxed beforehand in our DFT code's HSE06. The runs have the one k-point (¼, ¼, ¼). The electron leaves the cell, and the hole's periodic images are removed by this study's own solution of Komsa and Pasquarello's model, with the layers' calculated optical permittivities. That leaves a lone hole at its nearest interface, with the thick layer on each side going on for ever, and with any layer of under 8.5 Å between them as it is. No layer has free carriers. The defect has the lowest form that a search found near its site, from starts that were built by rule or proposed by learned potentials. It's named as it was built, and its bonds show what it became. Only a few of the added and near atoms have a hole. Most near ones were picked for a bond to an added atom or for the largest change of their potential in our DFT code, so they aren't typical. Each charge has the spin that a search for lower electronic states found in our DFT code, and keeps it with the hole. Of the charges that stayed at the defect, those given are up to three that HSE06 has lowest as the Fermi level crosses the gap of 4H-SiC, with the one at its top, and the neutral one of a bare O vacancy. None under −4 was tried, and those over +4 only for some impurities and added protons. The defect's own images are removed by that model too, with static permittivities, and its cell is lined up with the clean stack at the far atoms. The PAW files are C, H, N, O and Si_GW. VASP's warning from BRMIX comes once, as a charged cell's run starts from neutral atoms' densities, and is harmless there. Where mixing didn't settle, a run went on by direct minimisation, and any error from FEXCP is that first try's.", "known_errors": "Against measurements, this study's HSE06 values (r²SCAN's at metals) were off on average by 0.32 eV (28.4%) in 55 shifts of atoms at interfaces or defects (with the right sign in 50 of the 51 of 0.3 eV or more), 0.33 eV (12.1%) in 16 shifts between layers (with the right sign in 16 of the 16 of 0.3 eV or more) and 0.42 eV (42% of a typical shift of 1 eV) in 38 lines counted from another element's or from a metal's Fermi level. Our marks are 25% with nine right signs in ten for each of the first two groups, and 0.5 eV for the third. By those, the first misses. Without GeO₂'s values, whose miss led us to change Ge's PAW file, the first group was 0.29 eV (26.6%) off, and the first misses. 49 more measured values have no calculated one. A measured peak's assignment to a bonding is itself often inferred, and some were measured on another shell, as Ga's and Ge's 3d. Of the shifts in the first two groups, Si's 36 were 0.20 eV (10.8%) off. As a test of the frozen core, HSE06's shifts between gas molecules were set against all-electron ΔSCF in PySCF: C 1s was, on average over 6 shifts, 0.09 eV (2%) off, mostly too large; Si 2p was, on average over 5 shifts, 0.26 eV (12%) too large. In r²SCAN, a cell of twice the area moved six shifts in three clean stacks by up to 0.04 eV (4% of a shift of 1 eV), and a 4 × 4 mesh of k-points by up to 0.01. A shift between two layers includes this model's interface dipole. Its error can only be judged from the band offsets, which have the functional's own error too. Over this study's defects the size checks average 0.02, 0.03 and 0.07 eV at charges 0, ±1 and ±2 (about 9, 3 and 6% of the initial-state changes), though far-reaching forms have none. At ±3 and ±4, where few have one, the correction for the defect's images averages 0.4 eV (25%). No higher charge has one, so those are the least sure. ", "conventions": "A shift is positive where the binding energy is higher, and counts from a layer's mean line in the clean stack: C 1s and Si 2p from that of the 4H-SiC. A mean line is that of the layer's regular inner atoms, with their mean initial state and the mean screening of up to three of them. A shift's initial-state part is that of the core's Kohn–Sham level in the ground state, and its final-state part is the rest, which comes from how the hole is screened. Each binding energy is calculated as a difference from the same line in a gas, and put on an absolute scale by the measured C 1s at 290.91 eV in CH₄ (as given in Huang, J. Chem. Theory Comput., 20, 7990, 2024) and Si 2p at 107.3 eV in SiH₄ (as given in Ozaki, arXiv:1607.05544, 2016). A shift uses no measured value. The valence edge of 4H-SiC is its bulk's, at the layer's middle in the clean stack, in each functional's own bands, and a crystal's includes spin–orbit coupling. Its distance from this cell's last filled level is our DFT code's, with r²SCAN's for PBEsol. A measurement from the Fermi level is higher by that level's height over the edge. An IAO charge is an atom's charge in our DFT code's intrinsic atomic orbitals, in HSE06, without the hole. Atoms keep their numbers in the clean stack. A depth counts from the plane that divides two layers, which an interface's own atoms can lie on either side of. Interface 1 is the Si face, (0001), of 4H-SiC under nitrided SiO₂. Interface 2 is the C face, (000-1), of 4H-SiC under nitrided SiO₂. Added atoms follow the last. A change is an atom's binding energy with the defect, less its own in the clean stack. Places in Å count from the defect's centre, with z across the layers. A size check is what a cell of twice the area, relaxed again, would add to a line's initial-state part, going by the potential at that atom in our DFT code's HSE06. The values don't include it.", "mean_lines_of_the_clean_stack": [{"line": "Si 2p", "layer": "4H-SiC", "inner_atoms": 60, "of_which_a_hole_counts_in_the_mean": 1, "shift_eV": "the zero", "Si 2p binding energy from the valence edge of 4H-SiC, eV": {"HSE06": 99.23, "r²SCAN": 99.57, "PBEsol": 99.78}, "standard_deviation_of_their_initial_state_shifts_in_PBEsol_eV": 0.13, "slope_of_the_layer's_initial_state_shifts_along_z_in_PBEsol_eV_per_nm": -0.12, "part of the line that is screening by the other layers, in the continuum model, eV": 0.04}, {"line": "C 1s", "layer": "4H-SiC", "inner_atoms": 60, "of_which_a_hole_counts_in_the_mean": 1, "shift_eV": "the zero", "C 1s binding energy from the valence edge of 4H-SiC, eV": {"HSE06": 281.51, "r²SCAN": 281.8, "PBEsol": 282.26}, "standard_deviation_of_their_initial_state_shifts_in_PBEsol_eV": 0.09, "slope_of_the_layer's_initial_state_shifts_along_z_in_PBEsol_eV_per_nm": -0.12, "part of the line that is screening by the other layers, in the continuum model, eV": 0.04}, {"line": "Si 2p", "layer": "amorphous SiO₂", "inner_atoms": 17, "of_which_a_hole_counts_in_the_mean": 3, "shift_eV": {"HSE06": 2.66, "r²SCAN": 2.72, "PBEsol": 2.51}, "Si 2p binding energy from the valence edge of 4H-SiC, eV": {"HSE06": 101.89, "r²SCAN": 102.29, "PBEsol": 102.29}, "standard_deviation_of_their_initial_state_shifts_in_PBEsol_eV": 0.18, "slope_of_the_layer's_initial_state_shifts_along_z_in_PBEsol_eV_per_nm": -0.11, "part of the line that is screening by the other layers, in the continuum model, eV": -0.16}], "the_same_atoms_in_the_clean_stack": [{"atom": "C153", "place": "1.3 Å into the 4H-SiC from interface 1", "bonds_angstrom": {"Si171": 1.874, "Si179": 1.924, "Si178": 1.939, "Si138": 1.952}, "iao_charge": -1.03, "C 1s shift, eV": {"HSE06": 0.3, "r²SCAN": 0.29, "PBEsol": 0.27}, "parts_of_PBEsol's_shift_eV": {"initial_state": 0.3, "final_state": -0.03}}, {"atom": "Si138", "place": "3.2 Å into the 4H-SiC from interface 1", "bonds_angstrom": {"C134": 1.887, "C123": 1.888, "C124": 1.894, "C153": 1.952}, "iao_charge": 1.05, "Si 2p shift, eV": {"HSE06": 0.12, "r²SCAN": 0.11, "PBEsol": 0.11}, "parts_of_PBEsol's_shift_eV": {"initial_state": 0.13, "final_state": -0.02}}, {"atom": "C123", "place": "3.9 Å into the 4H-SiC from interface 1", "bonds_angstrom": {"Si108": 1.859, "Si137": 1.867, "Si140": 1.885, "Si138": 1.888}, "iao_charge": -1.07, "C 1s shift, eV": {"HSE06": -0.22, "r²SCAN": -0.21, "PBEsol": -0.21}, "parts_of_PBEsol's_shift_eV": {"initial_state": -0.23, "final_state": 0.02}}], "with_the_defect": [{"charge": "+1", "net_spin_moment_mu_B": 0, "Fermi levels at which our DFT code's HSE06 has it lowest of the charges that stayed at the defect, in eV over the valence edge of 4H-SiC where that layer comes nearest, in a gap of 3.13 eV": [0.0, 1.96], "place": "2.0 Å into the 4H-SiC from interface 1", "new_bonds_angstrom": {"Si138–H284": 1.8, "C153–H284": 1.11}, "broken_bonds_angstrom": {"Si138–C153": 2.89}, "atoms_with_a_hole": [{"atom": "C153", "which": "bonded to the added H", "place": "0.9 Å into the 4H-SiC from interface 1", "bonds_angstrom": {"H284": 1.108, "Si171": 1.87, "Si179": 1.922, "Si178": 1.93}, "iao_charge": -0.91, "C 1s shift, eV": {"HSE06": 1.15, "r²SCAN": 1.13, "PBEsol": 0.98}, "parts_of_PBEsol's_shift_eV": {"initial_state": 0.95, "final_state": 0.03}, "change_eV": {"HSE06": 0.85, "r²SCAN": 0.84, "PBEsol": 0.72}, "parts_of_PBEsol's_change_eV": {"initial_state": 0.65, "final_state": 0.07}, "size_check_eV": 0.04}, {"atom": "Si138", "which": "bonded to the added H", "place": "3.8 Å into the 4H-SiC from interface 1", "bonds_angstrom": {"H284": 1.804, "C123": 1.807, "C124": 1.808, "C134": 1.81}, "iao_charge": 1.16, "Si 2p shift, eV": {"HSE06": 1.35, "r²SCAN": 1.22, "PBEsol": 1.1}, "parts_of_PBEsol's_shift_eV": {"initial_state": 1.21, "final_state": -0.11}, "change_eV": {"HSE06": 1.23, "r²SCAN": 1.1, "PBEsol": 0.99}, "parts_of_PBEsol's_change_eV": {"initial_state": 1.08, "final_state": -0.09}, "size_check_eV": 0.04}, {"atom": "C123", "which": "2.6 Å from the defect's centre", "place": "4.0 Å into the 4H-SiC from interface 1", "bonds_angstrom": {"Si138": 1.807, "Si108": 1.876, "Si137": 1.878, "Si140": 1.901}, "iao_charge": -1.09, "C 1s shift, eV": {"HSE06": 0.5, "r²SCAN": 0.48, "PBEsol": 0.44}, "parts_of_PBEsol's_shift_eV": {"initial_state": 0.46, "final_state": -0.02}, "change_eV": {"HSE06": 0.72, "r²SCAN": 0.7, "PBEsol": 0.65}, "parts_of_PBEsol's_change_eV": {"initial_state": 0.69, "final_state": -0.04}, "size_check_eV": 0.04}], "near_atoms_angstrom": {"H284": [0.0, 0.0, 0.0], "C153": [-0.07, 0.15, 1.1], "Si138": [-0.06, 0.23, -1.79], "Si178": [-0.31, -1.75, 1.34], "Si171": [1.68, 0.67, 1.49], "Si179": [-1.38, 1.53, 1.33], "C123": [1.26, -0.99, -1.99], "C134": [-1.79, -0.28, -1.91], "C124": [0.36, 1.99, -1.89], "C152": [0.79, -2.71, 0.2], "C160": [-2.11, -2.02, 0.67], "C155": [2.89, -0.57, 0.75], "Si140": [2.92, -0.52, -1.19], "Si145": [-2.15, -2.02, -1.25], "C156": [2.03, 2.39, 0.68], "C163": [-3.01, 0.98, 0.6], "Si137": [0.79, -2.75, -1.53]}, "PBEsol's initial-state changes of the near atoms' lines, with no hole, eV": {"C153 1s": 0.65, "Si138 2p": 1.08, "Si178 2p": 0.41, "Si171 2p": 0.33, "Si179 2p": 0.34, "C123 1s": 0.69, "C134 1s": 0.68, "C124 1s": 0.67, "C152 1s": 0.44, "C160 1s": 0.38, "C155 1s": 0.42, "Si140 2p": 0.47, "Si145 2p": 0.46, "C156 1s": 0.4, "C163 1s": 0.38, "Si137 2p": 0.45}}, {"charge": "−1", "net_spin_moment_mu_B": 0, "Fermi levels at which our DFT code's HSE06 has it lowest of the charges that stayed at the defect, in eV over the valence edge of 4H-SiC where that layer comes nearest, in a gap of 3.13 eV": [1.96, 3.13], "place": "2.5 Å into the 4H-SiC from interface 1", "new_bonds_angstrom": {"Si138–H284": 1.74, "Si140–H284": 1.78}, "atoms_with_a_hole": [{"atom": "C153", "which": "2.3 Å from the defect's centre", "place": "1.2 Å into the 4H-SiC from interface 1", "bonds_angstrom": {"Si171": 1.882, "Si179": 1.893, "Si178": 1.91, "Si138": 1.979}, "iao_charge": -1.04, "C 1s shift, eV": {"HSE06": -0.36, "r²SCAN": -0.36, "PBEsol": -0.32}, "parts_of_PBEsol's_shift_eV": {"initial_state": -0.27, "final_state": -0.05}, "change_eV": {"HSE06": -0.66, "r²SCAN": -0.65, "PBEsol": -0.59}, "parts_of_PBEsol's_change_eV": {"initial_state": -0.57, "final_state": -0.02}, "size_check_eV": -0.01}, {"atom": "Si138", "which": "bonded to the added H", "place": "3.2 Å into the 4H-SiC from interface 1", "bonds_angstrom": {"H284": 1.737, "C123": 1.898, "C124": 1.907, "C134": 1.963, "C153": 1.979}, "iao_charge": 1.05, "Si 2p shift, eV": {"HSE06": -0.46, "r²SCAN": -0.46, "PBEsol": -0.44}, "parts_of_PBEsol's_shift_eV": {"initial_state": -0.37, "final_state": -0.07}, "change_eV": {"HSE06": -0.58, "r²SCAN": -0.58, "PBEsol": -0.55}, "parts_of_PBEsol's_change_eV": {"initial_state": -0.49, "final_state": -0.06}, "size_check_eV": -0.02}, {"atom": "C123", "which": "2.2 Å from the defect's centre", "place": "4.0 Å into the 4H-SiC from interface 1", "bonds_angstrom": {"Si108": 1.83, "Si137": 1.838, "Si140": 1.893, "Si138": 1.898}, "iao_charge": -1.1, "C 1s shift, eV": {"HSE06": -0.97, "r²SCAN": -0.96, "PBEsol": -0.89}, "parts_of_PBEsol's_shift_eV": {"initial_state": -0.91, "final_state": 0.02}, "change_eV": {"HSE06": -0.75, "r²SCAN": -0.74, "PBEsol": -0.68}, "parts_of_PBEsol's_change_eV": {"initial_state": -0.68, "final_state": 0.0}, "size_check_eV": -0.01}], "near_atoms_angstrom": {"H284": [0.0, 0.0, 0.0], "Si138": [-1.57, -0.43, -0.61], "Si140": [1.23, -1.14, -0.61], "Si141": [0.42, 1.7, -0.63], "Si171": [0.01, 0.0, 1.9], "C123": [-0.39, -1.67, -1.43], "C156": [0.42, 1.79, 1.26], "C153": [-1.72, -0.49, 1.37], "C155": [1.3, -1.26, 1.34], "C124": [-1.29, 1.32, -1.31], "C128": [1.77, 0.55, -1.3], "Si178": [-1.93, -2.35, 1.77], "Si168": [0.66, -3.0, 1.76], "C152": [-0.81, -3.4, 0.73], "Si174": [2.13, 2.26, 1.8], "Si179": [-2.97, 0.85, 1.83], "Si137": [-0.82, -3.4, -0.99]}, "PBEsol's initial-state changes of the near atoms' lines, with no hole, eV": {"Si138 2p": -0.49, "Si140 2p": -0.47, "Si141 2p": -0.46, "Si171 2p": -0.49, "C123 1s": -0.68, "C156 1s": -0.51, "C153 1s": -0.57, "C155 1s": -0.54, "C124 1s": -0.59, "C128 1s": -0.58, "Si178 2p": -0.43, "Si168 2p": -0.42, "C152 1s": -0.36, "Si174 2p": -0.4, "Si179 2p": -0.42, "Si137 2p": -0.45}}], "agreement_of_the_functionals_on_the_changes": {"margin": 0.1, "all methods": {"on_each_atom's_sign": {"agree": 6, "disagree": 0}, "on_each_pair's_order": {"agree": 12, "disagree": 0, "too_close_to_tell": 3}}, "r²SCAN against HSE06": {"on_each_atom's_sign": {"agree": 6, "disagree": 0}, "on_each_pair's_order": {"agree": 13, "disagree": 0, "too_close_to_tell": 2}, "mean_difference": -0.0233, "mean_absolute_difference_as_percent_of_the_mean_size": 3.8, "mean_absolute_difference_in_changes_between_atoms_as_percent_of_their_mean_size": 5.1}, "PBEsol against HSE06": {"on_each_atom's_sign": {"agree": 6, "disagree": 0}, "on_each_pair's_order": {"agree": 12, "disagree": 0, "too_close_to_tell": 3}, "mean_difference": -0.045, "mean_absolute_difference_as_percent_of_the_mean_size": 12.7, "mean_absolute_difference_in_changes_between_atoms_as_percent_of_their_mean_size": 14.3}}, "median minutes for one hole on 32 CPUs, with each functional starting from the last one's orbitals": {"PBEsol": 3.1, "r²SCAN": 3.7, "HSE06": 20.2}, "run_times": ["single points of the ground state in VASP, in PBEsol, then r²SCAN, then HSE06, 3 runs (283 to 284 atoms): 1,464 to 2,586 s each on 32 vCPUs (AMD EPYC, Intel Xeon).", "single points with a core hole in VASP, in PBEsol, then r²SCAN, then HSE06, 14 runs (283 to 284 atoms): 1,162 to 2,073 s each on 32 vCPUs (AMD EPYC, Intel Xeon)."]}